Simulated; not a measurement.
{"film": "amorphous In–Ga–Zn oxide (In:Ga:Zn = 1:3:2)", "defect": "an oxygen vacancy", "method": "Plane-wave PAW DFT in VASP 6.6.1, with the potentials In_d, Ga_d_GW, Zn, O and H, at 450 eV, in a periodic amorphous cell of about 72 metal atoms, made self-consistent at the one k-point (¼, ¼, ¼). Each run begins with a rough one in PBEsol, which in a charged cell gives a BRMIX warning, as it starts from neutral atoms. Every run is a single point at a structure that r²SCAN relaxed in our DFT code, in a cell that a learned potential had quenched. A defect's structure is a minimum from a search about one site. It needn't be the lowest there, nor its charge the stable one. The cell has one defect for about 100 O, and a uniform background cancels any charge. Its O are matched to the perfect film's by the least movement, which also names any vacant site, and a distance from the defect is from the nearest of that site and its H. r²SCAN and LAK are meta-GGAs, and HSE06 is a screened hybrid. A quadrupole coupling, as NMR sees it, is C_Q = eQV_zz/h, where V_zz is the largest principal value in size of the electric field gradient at the nucleus, with the atoms at rest and no spin. η is that tensor's asymmetry, from 0 to 1, and near 1 the sign of C_Q means little. Q is 2.85783 for ²H, −25.58 for ¹⁷O, 772 for ¹¹⁵In, 107 for ⁷¹Ga and 122 for ⁶⁷Zn, in mb (Pyykkö, Mol. Phys. 116, 1328, 2018), the last good to 8%. The cores are frozen, so their polarisation is left out. The atoms described are any H, any hydroxyl's O, the nearest metal to any H on metal and, where electrons are trapped, the nearby metal or pair of metals whose spheres gain most s electrons in r²SCAN. Beside an H, those must also match the metals that hold the electrons in our DFT code. If that leaves no O or no metal, the most changed one is added, which is that within 4 Å whose 1s level the defect moves most, up or down. In, Ga and Zn count as bonded to O within 2.65, 2.35 and 2.5 Å, and to H within 2.45, 2.2 and 2.25, and H to O within 1.3.", "film's_making": "The film is modelled by 8 cubic, periodic and stoichiometric cells of 168 atoms, with no surface and no hydrogen of their own. A learned potential cooled each from a melt, at 10 K/ps from 1,900 to 700 K, at no pressure. r²SCAN relaxed the cells to zero pressure, though a cube keeps a shear stress of about 1 GPa, and aged them: it put a vacancy (neutral, and +2) or a proton at each O, or a hydride beside each metal atom, relaxed, undid that and relaxed again, and kept any form that was over 0.04 eV lower with no O–O or metal–metal bond. A wider search can still find lower ones. A sputtered or ALD film isn't made so, and its structure may differ.", "known_errors": "Against PySCF's r²SCAN with all electrons in 11 small molecules, the gradients at In, Ga and Zn were on average 10 to 12% too small with the usual potentials, and 2 to 4% with semicore ones, which free the next s and p shells. With either they were about 4% too small at O, and 3% too large at H. In four cells of amorphous InGaZnO₄, semicore potentials raised In's by 10%, Ga's by 9% and Zn's by 4%. No value here is corrected for that. In five defects' cells with the usual potentials, a cutoff of 600 eV or four k-points moved an element's in r²SCAN by under 1% on average. No larger cell was tried, and no second code has repeated a film.", "lab_check": "Against seven measured couplings of Zn, Ga and O in crystalline oxides and hydroxides, r²SCAN's median miss was 20%, which misses our bar of 15%, LAK's 20% and HSE06's 18%. r²SCAN's were 20 to 26% too small at three Ga, 43% at the one Zn, and up to 17% too large at three O. With semicore potentials, which we tried afterwards, its median miss was 18%. We found none at In or H, or in a film.", "series": "Quadrupole couplings: oxygen vacancies in amorphous In–Ga–Zn oxide (In:Ga:Zn = 1:3:2)", "cell": {"name": "cell 5, site 165", "atoms_with_no_defect": "In12 Ga36 Zn24 O96", "side_Å": 12.89, "film's_density_g/cm³": 5.48}, "charge": "0", "metals_about_the_vacant_site_in_the_perfect_film": "Ga2Zn", "atoms_within_4_Å_of_the_defect_or_described_below,_by_their_numbers_in_this_cell,_xyz_in_Å": "the vacant site: 0.00 0.00 0.00; Ga 44: -1.58 0.32 -0.06; Ga 36: 0.79 -0.79 -1.24; Zn 58: 0.73 -0.29 1.63; O 140: 0.99 -2.48 -0.55; O 153: -2.09 1.84 -0.94; O 142: -2.57 -0.91 -1.22; O 144: -2.55 0.40 1.55; O 77: -0.09 -0.77 -2.91; O 130: 2.38 -0.20 -2.00; O 132: 1.84 1.06 2.58; O 152: -0.29 -1.26 3.10; O 76: 2.21 -1.55 2.14; Ga 41: -1.75 -1.56 -2.82; O 114: 1.04 2.32 -2.68; Zn 63: -1.54 3.55 -0.26; Zn 71: -2.13 -0.48 3.22", "nuclei": [{"nucleus": "¹⁷O of atom 142", "is": "the most changed O within 4 Å", "neighbours_(and_how_many_O_each_metal_has)": "Ga at 1.86 Å (4 O), Ga at 1.92 Å (4 O), Ga at 1.95 Å (3 O)", "from_the_defect_Å": 2.98, "in_the_perfect_film": "Ga at 1.86 Å (4 O), Ga at 1.91 Å (4 O), Ga at 1.93 Å (4 O)", "moved_from_there_Å": 0.08, "in_the_perfect_film_in_r²SCAN": {"C_Q_MHz": 5.74, "η": 0.06}, "C_Q_MHz": {"r²SCAN": 5.81, "LAK": 5.42, "HSE06": 6.01}, "η": {"r²SCAN": 0.23, "LAK": 0.22, "HSE06": 0.22}}, {"nucleus": "⁷¹Ga of atom 44", "is": "a metal with a share of the trapped electrons", "neighbours": "O at 1.83, 1.88 and 1.95 Å; nearest metal Ga at 2.87 Å", "from_the_defect_Å": 1.61, "in_the_perfect_film": "O at 1.81, 1.85, 1.86 and 1.91 Å; nearest metal Zn at 3.20 Å", "moved_from_there_Å": 0.23, "s_electrons_gained_in_r²SCAN": 0.06, "in_the_perfect_film_in_r²SCAN": {"C_Q_MHz": 12.8, "η": 0.9}, "C_Q_MHz": {"r²SCAN": 14.1, "LAK": 14.4, "HSE06": 15.0}, "η": {"r²SCAN": 0.76, "LAK": 0.75, "HSE06": 0.74}}, {"nucleus": "⁷¹Ga of atom 36", "is": "a metal with a share of the trapped electrons", "neighbours": "O at 1.84, 1.85 and 1.89 Å; nearest metal Ga at 2.87 Å", "from_the_defect_Å": 1.67, "in_the_perfect_film": "O at 1.82, 1.85, 1.86 and 1.87 Å; nearest metal Ga at 3.09 Å", "moved_from_there_Å": 0.21, "s_electrons_gained_in_r²SCAN": 0.04, "in_the_perfect_film_in_r²SCAN": {"C_Q_MHz": 14.6, "η": 0.87}, "C_Q_MHz": {"r²SCAN": -15.6, "LAK": -15.4, "HSE06": -16.3}, "η": {"r²SCAN": 0.46, "LAK": 0.49, "HSE06": 0.47}}], "other_atoms_within_4_Å": {"columns": "the atom (and its neighbours), its distance from the defect in Å, C_Q in MHz in the perfect film in r²SCAN, the same here in r²SCAN, LAK and HSE06, and η here in r²SCAN", "rows": ["Zn 58 (3 O, was 4 O) 1.80 18.3 9.1 9.5 9.5 0.34", "O 140 (Ga2) 2.73 -5.16 -5.34 -4.99 -5.58 0.81", "O 153 (GaZn2) 2.93 3.77 4.12 3.86 4.27 0.96", "O 144 (InGaZn) 3.01 5.41 5.25 4.90 5.47 0.67", "O 77 (Ga2Zn) 3.02 4.77 5.09 4.66 5.31 0.50", "O 130 (InGa2) 3.11 4.40 4.66 4.27 4.92 0.89", "O 132 (Ga2Zn) 3.34 5.27 5.45 5.11 5.61 0.69", "O 152 (InZn3) 3.35 -2.62 -2.58 2.39 -2.77 0.98", "O 76 (InGaZn2) 3.44 2.08 -1.65 -1.59 -1.79 0.72", "Ga 41 (4 O) 3.67 -19.8 -18.6 -18.6 -19.2 0.56", "O 114 (In2Ga) 3.69 -4.07 -4.06 -3.85 -4.20 0.33", "Zn 63 (4 O) 3.87 26.3 25.9 26.2 26.5 0.42", "Zn 71 (4 O) 3.89 -13.9 -13.2 -13.4 -13.8 0.65"]}, "run_times": ["r²SCAN ground state, with core levels and field gradients, in VASP, 2 runs (167 to 168 atoms): 504 to 742 s each on 16 vCPUs (Intel Xeon).", "LAK ground state, with core levels and field gradients, in VASP (167 atoms): 977 s on 16 vCPUs (AMD EPYC).", "HSE06 ground state, with core levels and field gradients, in VASP (167 atoms): 3,216 s on 16 vCPUs (AMD EPYC)."]}